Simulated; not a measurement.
{"formula": "Sc2RhGa3", "space_group": "Fmmm", "property": "orbital make-up of the electronic states", "method": {"name": "r²SCAN, with Löwdin's projections of the states", "program": "our DFT code", "known_error": "In our tests on 61 crystals, our DFT code and VASP agreed within 0.05 eV on a centre and 1 point on a share nine times in ten, but another choice of orbitals often changes a share by 10 to 60% of itself, and typically moves a centre by 0.1 eV, or by 0.3 for an early metal's d and 0.7 for a metal's p."}, "notes": ["Our DFT code projects the states on free atoms' orbitals, made orthogonal by Löwdin's method, and our own script averages over energy, so counts and shares are approximate.", "A shell's centre is the mean energy of the middle 80% of its filled states, over all its element's atoms, and its marks are the means around their 10% and 90% points. Its count includes its share of the bonds, so a formally empty shell has one too.", "Energies are from the Fermi level, and states are counted down to −12 eV, or −17 for Sc 3d, Ga 4s and Ga 4p. A shell may have gaps between its marks, so its centre is a mean and needn't be a level. Weight in a distant band can pull a mark far out, and the centre too.", "Densities of states are of both spins, and are converged to about 5%, except beside narrow peaks and in dips. Those at the Fermi level are averaged over about 0.1 eV, so beside a steep edge they take in its tail.", "The rest of the states lies in shells that aren't named, such as most elements' outer s, or in no orbital, as between the atoms. Most metals' empty p shells aren't projected on, so their neighbours' counts and shares take in part of that weight.", "The d shell of Sc is wide enough to take in part of the neighbours' states, so its weight in the filled states and at the Fermi level can be too high."], "values": {"filled_shells": {"Sc 3d": {"electrons_per_atom": 1.8, "centre_eV": -2.2, "lower_mark_eV": -5.9, "upper_mark_eV": -0.4}, "Rh 4d": {"electrons_per_atom": 8.4, "centre_eV": -2.57, "lower_mark_eV": -4.0, "upper_mark_eV": -1.2}, "Ga 4s": {"electrons_per_atom": 1.1, "centre_eV": -6.99, "lower_mark_eV": -9.5, "upper_mark_eV": -2.7}, "Ga 4p": {"electrons_per_atom": 2.4, "centre_eV": -3.21, "lower_mark_eV": -7.4, "upper_mark_eV": -0.8}}, "states_at_the_fermi_level_per_eV_per_atom": 0.45, "mean_states_per_eV_per_atom_in_ranges_from_the_fermi_level": {"−1.5 to 0 eV": 0.51, "−0.3 to 0 eV": 0.37, "0 to 0.3 eV": 0.47, "0 to 1.5 eV": 0.52}, "shares_at_the_fermi_level_percent": {"Sc 3d": 46, "Ga 4p": 31, "Rh 4d": 16, "Ga 4s": 1, "the rest": 5}, "states_at_the_fermi_level_per_eV_per_atom_of_its_element": {"Sc 3d": 0.62, "Rh 4d": 0.43, "Ga 4s": 0.011, "Ga 4p": 0.28}}, "structure": {"cell": {"a": 6.326, "b": 8.696, "c": 14.945}, "sites": [["Sc", "8f", 0.25, 0.25, 0.25], ["Sc", "8g", 0.2426, 0, 0], ["Rh", "8i", 0, 0, 0.1637], ["Ga", "8i", 0, 0, 0.3312], ["Ga", "16m", 0, 0.2494, 0.0839]], "relaxed_in": "r²SCAN", "starting_structure": "a calculated one from the Alexandria database"}, "ground_state": {"method": "r²SCAN", "program": "our DFT code", "energy_above_hull_meV_per_atom": 62, "magnetic_order": "none"}, "notes_on_the_results": {"notes": ["Within 1.5 eV of the Fermi level the density of states, per eV and atom and averaged over about 0.1 eV, is highest (0.80) at −1.30 eV. Within 1.5 eV of the Fermi level it is lowest (0.33) at −0.30 eV.", "The remaining notes are on the crystal's structure and ground state.", "Another structure of this formula, one from OQMD in space group P6_3/mmc, lies 26 meV per atom below the crystal."]}, "run_times": {"this_property": ["Our DFT code, r²SCAN single point with density of states (12 atoms, 8×8×8 k-mesh, 14×14×14 k-mesh for the density of states): 89 s on 16 vCPUs (Intel Xeon)."]}}